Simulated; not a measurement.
{"formula": "Y3BiSe6", "space_group": "P2_1/m", "property": "refractive index and optical absorption", "method": {"name": "r²SCAN with spin–orbit coupling, by independent particles, with the shift that would give HSE06's gap without the coupling, and without excitons, local fields or phonons", "program": "dft", "known_error": "In our tests it missed 15 measured gaps of compounds of Tl, Pb or Bi by 0.4 eV on average, mostly too low, and eight refractive indices were 4% too high."}, "notes": ["Each transition is smeared by 0.1 eV, which limits how well an onset is placed.", "The remaining notes are on the crystal's structure and ground state.", "Without spin–orbit coupling, the gap in r²SCAN+rVV10 of a compound of Pb, Bi or Po can be far wider than the real one, as it is in PbTe and Bi₂Te₃.", "With spin–orbit coupling a gap in r²SCAN+rVV10 is usually too narrow, so it needn't be nearer the real one than the gap without."], "caution": "Some of these results are doubtful; see the notes after them.", "values": {"refractive_index_at_long_wavelengths": 3.06, "electronic_permittivity": 9.34, "refractive_index_at_589_nm": 3.65, "refractive_index_at_589_nm_by_polarisation": {"along b": 3.57, "at 46° from a": 3.56, "at 26° from c": 3.83}, "birefringence_at_long_wavelengths": 0.094, "birefringence_at_589_nm": 0.265, "abbe_number": null, "onset_of_direct_absorption_at_1_per_μm_eV": 1.58, "onset_above_band_gap_eV": 0.06, "onset_of_direct_absorption_at_10_per_μm_eV": 2.06, "direct_absorption_at_589_nm_per_μm": 11, "efficiency_of_an_ideal_solar_cell_0.5_μm_thick_by_direct_absorption_percent": 29.3}, "structure": {"cell": {"a": 11.653, "b": 4.136, "c": 11.834, "beta": 109.4}, "sites": [["Y", "2e", 0.0693, 0.25, 0.1656], ["Y", "2e", 0.3404, 0.25, 0.9199], ["Y", "2e", 0.8298, 0.25, 0.505], ["Bi", "2e", 0.478, 0.25, 0.3141], ["Se", "2e", 0.0141, 0.25, 0.3814], ["Se", "2e", 0.1053, 0.25, 0.9371], ["Se", "2e", 0.3841, 0.25, 0.5297], ["Se", "2e", 0.5808, 0.25, 0.9068], ["Se", "2e", 0.6983, 0.25, 0.2542], ["Se", "2e", 0.764, 0.25, 0.7217]], "relaxed_in": "r²SCAN+rVV10", "starting_structure": "a calculated one from the Alexandria database"}, "ground_state": {"method": "r²SCAN+rVV10", "program": "dft", "energy_above_hull_meV_per_atom": 29, "magnetic_order": "none"}, "notes_on_the_results": {"notes": ["Every transition is moved up by 0.34 eV, which without the coupling would make the least direct gap 2.16 eV, as in HSE06. The coupling narrows r²SCAN's least direct gap by 0.60 eV, to 1.22 eV, which the shift makes 1.56 eV. It narrows r²SCAN's band gap by 0.62 eV, and the same change turns the 2.15 eV in HSE06 into 1.53 eV.", "Some polarisation reaches 1 per μm at 1.57 eV, and at 1.65 eV all of them do, a spread of 0.08 eV. The first polarisation lies at 34° from c and the last at 51° from c, 84° apart.", "Up to 9 eV, the mean ε₂, smoothed by 0.1 eV, has peaks of 8.1 at 2.8 eV and 13 at 3.9 eV.", "Light of 589 nm lies above the direct gap, so the index there is the real part of a complex one, which we haven't tested and which can change fast with the wavelength. The mean index rises by 0.1115 from 656 to 486 nm, for an Abbe number of 23.8, which doesn't count, since the crystal absorbs at or near those wavelengths.", "Sunlight (AM1.5G) offers 28.0 mA/cm² above the band gap of 1.53 eV, of which a film 500 nm thick on a mirror, with no reflection at its front, absorbs 25.9. With only the radiative loss of a perfect absorber with that gap, a film's efficiency would be 29.3%.", "Without the coupling, by the same functional and shift, absorption would reach 1 per μm at 2.32 eV, which is 0.17 eV above its band gap of 2.15 eV; the spread between polarisations would be 0.25 eV; the index at 589 nm would be 3.41; a film's efficiency would be 15.5%.", "The remaining notes are on the crystal's structure and ground state.", "The ground state's band edges weren't searched for again with spin–orbit coupling, so its gap with that may be too wide."]}, "run_times": {"this_property": ["r²SCAN single point (20 atoms, 18 k-points): 16 s on 4 vCPUs (AMD EPYC).", "r²SCAN single point (20 atoms, 84 k-points): 18 s on 16 vCPUs (AMD EPYC).", "r²SCAN single point with band energies, 2 runs (20 atoms, 18 k-points): 12 s (bands at 23 k-points) and 22 s (bands at 66 k-points) on 16 vCPUs (AMD EPYC).", "HSE06 single point with band energies (20 atoms, 18 k-points, bands at 8 k-points): 44 s on 16 vCPUs (AMD EPYC).", "r²SCAN+SOC single point with band energies (20 atoms, 18 k-points, with a search for the band edges over many further k-points): 22 s on 16 vCPUs (AMD EPYC).", "r²SCAN+SOC single point with independent-particle optics (20 atoms, 48 k-points, 384-point k-mesh for the optics, 542 bands): 12 min on 16 vCPUs (AMD EPYC).", "r²SCAN single point with independent-particle optics (20 atoms, 48 k-points, 384-point k-mesh for the optics, 271 bands): 55 s on 16 vCPUs (AMD EPYC).", "r²SCAN single point with independent-particle optics (20 atoms, 36 k-points, 271 bands, k·p interpolation between the k-points): 3.2 min on 4 vCPUs (AMD EPYC).", "Together these used 4.1 vCPU-hours."]}}